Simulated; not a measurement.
{"formula": "NpAs", "space_group": "Pm-3m", "property": "relaxed structure and formation energy", "method": {"name": "r²SCAN", "program": "dft", "known_error": "On compounds of Pa to Cm in our tests, with or without rVV10, it missed over 50 measured formation enthalpies by 0.07 to 0.08 eV per atom and 147 volumes by 2.2% on average."}, "notes": ["A learned potential took the relaxation's first steps, and DFT finished it. No distortion of lower symmetry was looked for, except any that an order of spins or orbitals brings, so the crystal may be unstable against one.", "The values with spin–orbit coupling rest on a further run, with no atom moved and the spins started along c. All the others leave it out. With Pa to Cm we haven't tested the coupling's effect on the formation energy against measurement, and it can differ much between functionals and between programs.", "The hull is built from a list of measured and predicted phases of these elements, in the same method. Most of those were relaxed by a learned potential and then loosely by DFT, which in a few left the potential's cell as it was.", "In our tests the cohesive energies of Th to Cm missed by up to 1 eV per atom.", "The states at the Fermi level are averaged over about 0.1 eV.", "A real form can lie above another if it is made at high pressure or temperature. DFT can also misrank two forms, as r²SCAN puts rutile above anatase, and hcp Co above bcc.", "A partly filled 5f shell has several states in r²SCAN, and a calculation can end in one that is up to 0.1 eV per atom above the lowest, with another gap and another ranking of the magnetic orders. In our tests, r²SCAN's volumes for metals with moments on uranium, plutonium or americium ran from 6% too small to 15% too large.", "The moments on neptunium are the spins alone, without the orbital moment, which opposes the spin and is usually as large or larger. The real moments on neptunium, and their order, may be quite different, and in many such metals they vanish.", "Neptunium has no stable isotope, so this crystal is radioactive.", "DFT can miss strong correlation in the 5f bands of neptunium, so the real states at the Fermi level may be quite different.", "r²SCAN can give a metal moments that are too large, or that the real one lacks, and can choose the wrong order."], "caution": "Some of these results are doubtful; see the notes after them.", "values": {"formation_energy_eV_per_atom": -1.021, "energy_above_hull_meV_per_atom": 357, "cohesive_energy_eV_per_atom": 4.64, "band_gap_eV": 0.0, "states_at_fermi_level_per_eV_per_atom": 0.89, "unenhanced_sommerfeld_coefficient_mJ_per_K2_per_mol_of_atoms": 2.11, "density_g_per_cm3": 11.27, "volume_Å3_per_atom": 22.99, "magnetic_order": "ferromagnetic", "kind_of_order_is_decided_in_this_method": true, "net_moment_μB_per_formula_unit": 3.99, "formation_energy_with_spin_orbit_eV_per_atom": -0.977, "band_gap_with_spin_orbit_eV": 0.0, "states_at_fermi_level_with_spin_orbit_per_eV_per_atom": 0.94, "dimensions_of_bonding": 3, "is_polar": false, "nearest_neighbours_Å": {"Np–As": 3.1}, "neighbours": {"Np": "8 As at 3.10 Å and 6 Np at 3.58 Å [NpAs₈ cube]", "As": "8 Np at 3.10 Å"}, "lowest_mixture_of_other_formulas": [{"formula": "Np4As3", "space_group": "I-43d", "share_of_atoms": 0.5, "formation_energy_eV_per_atom": -1.215, "structure_is_by_analogy": true}, {"formula": "Np3As4", "space_group": "I-43d", "share_of_atoms": 0.5, "formation_energy_eV_per_atom": -1.17, "structure_is_from": "the Materials Project"}], "energy_above_that_mixture_meV_per_atom": 171}, "measured": ["Measured on NpAs (Fm-3m): volume 24.67 Å³/atom (diffraction)."], "structure": {"cell": {"a": 3.583}, "sites": [["Np", "1a", 0, 0, 0], ["As", "1b", 0.5, 0.5, 0.5]], "relaxed_in": "r²SCAN", "before_relaxation": {"source": "a calculated one from the Materials Project", "left_out_as_compressed": true, "compared_with": "the relaxed cell, which is over 3% larger"}}, "notes_on_the_results": {"notes": ["In a separate calculation of its elastic constants at 0 K, a strain lowered the structure's energy, so it came out mechanically unstable. These values are for it undistorted.", "Through its 8 As, Np shares faces with 6 Np, edges with 12 Np, and corners with 8 Np.", "The formation energy is relative to α-Np and black As (not its usual form).", "The crystal lies 357 meV per atom above another structure of this formula, a measured one (COD 1540223) in space group Fm-3m. That structure has a formation energy of −1.378 eV per atom and 26.2 Å³ per atom, and is listed with 2 atoms in its primitive cell. On its own mesh of k-points, that structure's gap is zero in r²SCAN (a full calculation may find another magnetic order, and a gap that differs by about 1 eV).", "The relaxed crystal is itself among the listed phases, one from the Materials Project, and the Materials Project or the COD lists a sample in its space group."]}, "run_times": {"relaxation_and_ground_state": ["r²SCAN single point, 7 runs (spin-polarised): from 5 s (2 atoms, 256 k-points) to 46 s (8 atoms, 512 k-points, light settings) on 4 vCPUs (AMD EPYC), summing to 2.5 min.", "r²SCAN single point (4 atoms, 2,366 k-points, spin-polarised): 61 s on 16 vCPUs (AMD EPYC).", "r²SCAN relaxation, 3 runs (spin-polarised): from 47 s (2 atoms, 2,000 k-points, 5 steps) to 56 s (2 atoms, 4,394 k-points, 4 steps) on 4 vCPUs (AMD EPYC), summing to 2.5 min.", "r²SCAN relaxation, 3 runs (4 atoms, spin-polarised): from 48 s to 2.1 min (both of those: 2,366 k-points, 4 steps) on 16 vCPUs (AMD EPYC), summing to 3.9 min.", "r²SCAN single point with band energies, 4 runs (2 atoms, 4,394 k-points, spin-polarised): from 16 s (bands at 2 k-points) to 25 s (bands at 176 k-points) on 4 vCPUs (AMD EPYC), summing to 81 s.", "r²SCAN single point with density of states (2 atoms, 3,456 k-points, spin-polarised): 23 s on 4 vCPUs (AMD EPYC).", "r²SCAN+SOC single point with density of states (2 atoms, 3,456 k-points): 2.9 min on 4 vCPUs (AMD EPYC).", "Together these used 1.9 vCPU-hours."]}}